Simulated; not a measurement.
{"formula": "BaTaS3", "space_group": "P6_3/mmc", "property": "Seebeck coefficient against doping and temperature", "of": {"carriers": "holes"}, "method": {"name": "Boltzmann equation at a constant relaxation time, on HSE06's bands with spin–orbit coupling, as our own script fitted them to its levels and r²SCAN's", "program": "The DFT code and BoltzTraP2 26.3.1", "known_error": "In our tests on five undoped semimetals at 300 K, it had the wrong sign in two, and missed the measured coefficients by 8 to 79 μV/K, while it gave another, Fe₂VAl, a false gap of about 1 eV. In later tests with the DFT code on ScAs and WSi₂, whose bands overlap by over 1 eV, it had the right signs, and missed their small coefficients by up to 7 μV/K. Our only test on a doped crystal whose bands overlap by over 0.1 eV in r²SCAN was Cu₃SbSe₄, which is really a semiconductor, and there it missed measured coefficients by up to 370 μV/K."}, "notes": ["BoltzTraP2 interpolated the bands from 584 k-points that symmetry leaves distinct, and misses further points near the edges by about 12 meV.", "Each mass is that of one parabolic band with as many holes and the same conductivity or Seebeck coefficient. Those are of the holes alone, and count the undoped crystal's own among them. The Seebeck mass is null where no such band was found.", "While one sign of carrier conducts, the coefficient depends on how the relaxation time changes with energy, and not on its length. The second set of values has scattering in proportion to the density of states, which in doped crystals missed measurements by more, nearly always falling short, and sometimes had the wrong sign. Among undoped semimetals it had the measured sign in CoSi, NbP, NbAs, TaAs and ScAs, but on r²SCAN's bands not in Fe₂VAl.", "Doping only moves the Fermi level in the static crystal's bands, which is crude at 10²¹ per cm³. Phonon drag and polarons are left out, and whether the crystal can be so doped or so heated isn't calculated."], "caution": "Some of these results are doubtful; see the notes after them.", "values": {"seebeck_coefficient_microvolt_per_K": null}, "structure": {"cell": {"a": 6.924, "c": 5.701}, "sites": [["Ba", "2c", "1/3", "2/3", 0.25], ["Ta", "2a", 0, 0, 0], ["S", "6h", 0.8305, 0.661, 0.25]], "relaxed_in": "r²SCAN", "starting_structure": "a measured one from the Crystallography Open Database"}, "ground_state": {"method": "r²SCAN", "program": "dft", "energy_above_hull_meV_per_atom": 14, "magnetic_order": "none"}, "notes_on_the_results": {"notes": ["The fit to HSE06's levels misses by more than our check allows. So the figures are only a guide, and aren't counted as this crystal's values.", "The bands are r²SCAN's, corrected by a fit to HSE06's own levels at 66 k-points. Near the edges the fit misses a point that is left out of it by about 83 meV, on average.", "The bands have an overlap of 0.55 eV, against an overlap of 0.50 eV in r²SCAN with spin–orbit coupling. A narrow gap or an overlap can change much with the method, and these results with it. HSE06 was made self-consistent on a thin k-mesh, which can widen a narrow gap by about 0.05 eV.", "Within 0.3 eV of their top, the valence bands have maxima at a point near k = (0.27, 0.27, 0.5) (2 valleys). Here k is in the reciprocal axes of the conventional cell. Near the valence band's top the fit misses one of HSE06's own levels by 69 meV, so a valley there may be only the fit's, and the holes' masses and coefficients may be well off. Near the conduction band's bottom the fit misses one of HSE06's own levels by 29 meV. Valleys with a barrier of under 15 meV between them count as one.", "If the real crystal has a gap, even HSE06 may leave it too narrow or closed, since the structure was relaxed without one, which can move the bonds that set it.", "The undoped crystal's own electrons and holes change the coefficient by 10 μV/K or more up to 10²⁰ per cm³ at 300 K, up to 10²¹ at 600 K and up to 10²¹ at 900 K, and the second set's often at heavier doping and lower temperature too. Those values, of which some even have their sign reversed, hang on the overlap, and on giving electrons and holes the same relaxation time.", "The undoped values hang on the overlap, and the coefficient above all on the assumption that electrons and holes have the same relaxation time.", "The values without an axis are for grains of all orientations side by side. It can conduct under 5% as well in the plane of a and b as it does at best, so the coefficient there is of little use, and a few carriers of the other sign can set it.", "The highest power factor is sought among the dopings of 10¹⁷ to 10²¹ per cm³ that give the coefficient the carriers' own sign, and leave the Fermi level within 0.5 eV of the overlap. At 600 and 900 K it is still rising at one of those limits. At 300 K there is no such doping. At 600 and 900 K its coefficient is under 100 μV/K in size, so the carriers' own conduction of heat would leave a poor thermoelectric."]}, "run_times": {"this_property": ["r²SCAN+SOC single point with band energies, 10 runs (10 atoms, 288 k-points): from 12 s (bands at 6 k-points) to 46 s (bands at 156 k-points) on 16 vCPUs (AMD EPYC), summing to 4.5 min.", "Gaussian-process model of a hybrid's correction to the bands, 5 runs: 2 s each on 4 vCPUs (Intel Xeon), summing to 10 s.", "HSE06+SOC single point with band energies, 4 runs (10 atoms, 3×3×3 k-mesh, light settings): from 1.7 min to 2.0 min (both of those: bands at 14 k-points) on 16 vCPUs (AMD EPYC), summing to 7.5 min.", "BoltzTraP2, band interpolation and Boltzmann transport (10 atoms, 6 bands, 584 irreducible k-points): 16 s on 4 vCPUs (Intel Xeon).", "BoltzTraP2, band interpolation and search for valleys (10 atoms, 6 bands, 584 irreducible k-points): 14 s on 4 vCPUs (Intel Xeon).", "Together these used 3.3 vCPU-hours."]}}